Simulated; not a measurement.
{"formula": "Ga2Te2S", "space_group": "Cc", "property": "effective masses", "method": {"name": "r²SCAN+rVV10 without spin–orbit coupling or phonons, as the bare bands' conductivity masses, averaged over each edge's carriers at 300 K", "program": "The DFT code and BoltzTraP2 26.3.1", "known_error": "In our tests against HSE06 with spin–orbit coupling, r²SCAN's mean masses were 8% off for the electrons of 12 semiconductors and 13% off for the holes of nine, which were mostly too light."}, "notes": ["A carrier's mass is the harmonic mean over directions.", "The distance to the next band is the least at one k-point, among the states within 0.1 eV of the edge.", "Spin–orbit coupling on its heavy atoms can change the masses markedly.", "The remaining notes are on the crystal's structure and ground state.", "The gap in r²SCAN+rVV10 is typically 20 to 30% too narrow, by our tests.", "With spin–orbit coupling a gap in r²SCAN+rVV10 is usually too narrow, so it needn't be nearer the real one than the gap without."], "structure": {"cell": {"a": 12.125, "b": 6.953, "c": 7.892, "beta": 120.95}, "sites": [["Ga", "4a", 0, 0.0535, 0], ["Ga", "4a", 0.151, 0.3874, 0.4987], ["Te", "4a", 0.0086, 0.4153, 0.1098], ["Te", "4a", 0.3525, 0.3875, 0.1133], ["S", "4a", 0.1899, 0.0906, 0.6217]], "relaxed_in": "r²SCAN+rVV10", "starting_structure": "a calculated one from the Open Quantum Materials Database"}, "values": {"electron_mass_mₑ": 0.32, "electron_masses_by_direction_mₑ": {"along b": 0.21, "along a": 0.25, "normal to the ab plane": 1.4}, "electron_density_of_states_mass_mₑ": 0.53, "effective_density_of_conduction_states_at_300_K_per_cm3": 9.7e+18, "conduction_bottom_at": "Γ", "distance_to_the_next_conduction_band_eV": 0.22, "hole_mass_mₑ": 0.96, "hole_masses_by_direction_mₑ": {"at 2° from [10−1]": 0.82, "along b": 0.92, "at 21° from the normal to the ab plane": 1.2}, "hole_density_of_states_mass_mₑ": 1.1, "effective_density_of_valence_states_at_300_K_per_cm3": 2.8e+19, "valence_top_at": "Γ", "distance_to_the_next_valence_band_eV": 0.01}, "ground_state": {"method": "r²SCAN+rVV10", "program": "dft", "energy_above_hull_meV_per_atom": 33, "magnetic_order": "none"}, "run_times": {"this_property": ["r²SCAN+rVV10 single point with band energies, 6 runs (10 atoms, 36 k-points): from 11 s (bands at 57 k-points) to 42 s (bands at 320 k-points) on 16 vCPUs, summing to 2.3 min.", "r²SCAN+rVV10 single point with band energies (10 atoms, 36 k-points, bands at 1 k-point): 11 s on 4 vCPUs (AMD EPYC).", "BoltzTraP2, band interpolation and Boltzmann transport (10 atoms, 5 bands, 686 irreducible k-points): 25 s on 4 vCPUs (AMD EPYC).", "Together these used 39 vCPU-minutes."]}}